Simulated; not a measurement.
{"material": "amorphous SiO₂/largely crystalline HfO₂ with an oxide layer of 50% Ce and 50% Te", "family": "dipole layers between amorphous silica and largely crystalline hafnia", "design": {"dopant": "Ce", "codopant": "Te", "share": 50}, "added_cations_1e14_per_cm2": {"Ce": 3.63, "Te": 3.63}, "method": "Learned potentials made this structure. NEP89 quenched the two films, and PET-MAD relaxed them, and then, with every mass set to 25 u, melted the middle of the stack at 5000 K, held it at 3200 K for 4.5 ps, cooled it to 1400 K in 9 ps and then to 100 K, and relaxed it. r²SCAN at 500 eV (PAW, Γ point, dipole correction) then relaxed it for up to 12 steps, towards 0.12 eV/Å. Atoms tagged 0 stayed where the potentials put them, and those tagged 2 moved as one body. The undoped stacks' and crystalline oxides' values were calculated beforehand in the DFT code, with the same PAW files. A threshold shift is the vacuum step of a blank, which is the same stack with a layer of HfO₂, less this stack's.", "check_against_measurements": "This method missed its check: for six elements, differences between mean shifts were 0.32 V off, where 0.25 was allowed and predicting no change gives 0.44. That supports a large change's direction, and not its size. The other quantities are unchecked. No measured shift was compared for Ce. No measured shift was compared for Te.", "limits": "There is no silicon channel, gate metal or fixed charge, and the layer was put at the interface by hand. The potentials have no explicit long-range electrostatics. PET-MAD's energies favour large dipoles more than r²SCAN's do, so it probably exaggerates differences between layers. The slab's free faces can set its gap. The melt's height is fixed by an assumed volume for each oxide, which the added thickness mostly repeats.", "note": "This is one small glass. Its step scatters from glass to glass by 0.6 to 1.2 V, depending on the layer, so only the mean of many is a prediction. A state's shares are as the DFT code divides it among the atoms, and another division would give other shares.", "zero_of_the_shifts": "The blank only adds HfO₂ to HfO₂, which should shift nothing, yet its vacuum step lies 0.26 ± 0.05 V from that of the stack with no layer, for an unknown cause. So the zero of these shifts is unsure by about that much, and those from the blank were mostly more negative than the measured ones.", "threshold_shift_of_all_cells_V": {"mean": -0.607, "standard_error": 0.07, "cells": 121, "mean_from_the_stack_with_no_layer": -0.352}, "r2SCAN": {"vacuum_step_hafnia_less_silica_eV": 0.35, "slab_gap_eV": 0.903, "highest_filled_state_shares": {"O": 0.95, "Si": 0.0, "Hf": 0.05, "Ce": 0.0, "Te": 0.0}, "lowest_empty_state_shares": {"O": 0.04, "Si": 0.0, "Hf": 0.0, "Ce": 0.95, "Te": 0.0}, "threshold_shift_V": -0.804, "largest_force_left_eV_per_angstrom": 0.274, "dopants": {"Ce": {"effective_coordination_number": 5.66, "oxygen_bond_angstrom": 2.281, "share_of_its_oxygens_on_Si": 0.35, "share_of_its_oxygens_on_Hf": 0.74}, "Te": {"effective_coordination_number": 3.41, "oxygen_bond_angstrom": 1.93, "share_of_its_oxygens_on_Si": 0.46, "share_of_its_oxygens_on_Hf": 0.38}}, "Si_O_Si_bridges": 39, "oxygens_on_one_Si": 18, "O_O_bonds": 0}, "structure_from_the_learned_potentials": {"cell_angstrom": [10.5, 10.5, 30.0], "elements": "O O Si Si Si O O O Si O O Si O O Si O Si O Si Si O O O O O Si O Si O O O O Si O Si Si O O Si O O O O Si O O O O O O Si O O Si O O O O O O Si O Si O Si Si O O O Si Si O O O O O O O Hf O O Hf O Hf O Hf Hf O Hf O Hf Hf O O Hf O O O Hf O O O O O O Hf O O Hf O O Hf O O Hf O Hf O Hf O Hf Hf Hf O Hf O Hf O O O Hf O O O O O O O O O Hf O O Hf O O O O O O O O O O Ce Ce O Te Te Te Ce O Te O O O Ce O", "tags": "111000111001100110111010000111100000001000100111101011110011111010111000221111211121221112211211222122211221112111112111122122111212121122111112111111111111111111111111", "positions_angstrom": [[1.08, 10.062, 16.572], [9.422, 0.758, 10.638], [1.092, 7.721, 13.353], [5.177, 0.056, 6.905], [10.236, 8.836, 7.291], [8.065, 0.122, 8.604], [0.419, 6.332, 16.253], [2.266, 9.162, 9.625], [6.772, 1.124, 12.343], [1.141, 4.42, 7.684], [4.697, 5.555, 5.724], [0.707, 5.309, 14.983], [7.705, 0.051, 13.031], [2.021, 5.082, 5.32], [1.091, 3.98, 6.118], [1.47, 7.88, 11.793], [6.421, 8.971, 15.227], [6.965, 6.523, 6.868], [9.006, 9.95, 9.73], [4.698, 4.142, 9.37], [1.476, 6.534, 9.556], [5.476, 10.496, 8.468], [8.163, 6.808, 9.272], [4.266, 1.364, 6.506], [8.49, 2.088, 6.875], [3.159, 6.142, 5.85], [2.283, 10.496, 5.534], [5.228, 0.987, 9.727], [0.52, 6.216, 13.649], [7.616, 2.553, 12.155], [4.998, 4.842, 10.796], [9.384, 10.019, 6.495], [2.674, 8.983, 6.048], [4.204, 9.258, 6.626], [2.622, 1.268, 6.518], [8.585, 3.684, 6.531], [8.774, 4.814, 7.712], [2.877, 6.382, 7.437], [2.38, 0.288, 9.56], [6.706, 0.15, 6.299], [2.934, 7.616, 5.166], [1.292, 8.655, 6.88], [2.216, 4.764, 15.156], [8.154, 0.487, 7.026], [1.854, 2.555, 5.94], [8.305, 9.019, 10.788], [3.121, 4.388, 9.152], [5.401, 1.471, 13.113], [5.221, 2.593, 9.431], [9.471, 7.399, 7.098], [4.356, 0.631, 14.035], [7.084, 4.106, 5.941], [6.32, 6.983, 11.204], [0.136, 1.618, 11.318], [6.381, 0.715, 10.813], [3.764, 7.197, 10.678], [10.009, 3.853, 5.685], [5.543, 4.683, 8.088], [5.914, 10.472, 18.074], [8.793, 6.871, 12.016], [7.814, 6.476, 10.822], [4.526, 6.267, 13.095], [2.258, 7.722, 10.407], [2.164, 1.002, 8.078], [4.865, 6.32, 11.521], [2.068, 5.464, 8.501], [10.088, 3.157, 10.934], [3.783, 0.62, 10.276], [7.822, 4.823, 10.866], [8.352, 6.4, 7.73], [6.032, 5.204, 6.614], [10.206, 9.215, 8.871], [9.354, 3.235, 23.189], [1.848, 10.096, 22.57], [5.283, 6.259, 18.973], [9.517, 1.619, 21.036], [2.764, 1.883, 18.195], [9.968, 4.833, 21.126], [3.291, 8.496, 23.019], [4.702, 4.817, 15.969], [7.043, 2.422, 19.222], [8.681, 8.81, 19.62], [9.932, 8.58, 24.834], [5.71, 3.396, 21.709], [1.879, 1.501, 24.495], [3.06, 1.46, 22.832], [3.211, 3.206, 16.453], [5.191, 5.466, 21.818], [5.136, 8.44, 18.227], [4.108, 3.278, 22.985], [8.665, 1.317, 22.985], [0.616, 0.31, 21.014], [0.14, 8.783, 20.502], [6.789, 4.652, 23.73], [5.962, 10.275, 22.007], [7.187, 8.093, 14.115], [9.745, 6.93, 22.948], [7.191, 7.643, 24.76], [5.916, 6.516, 23.809], [2.322, 7.902, 14.386], [9.859, 10.071, 22.694], [1.483, 3.452, 22.696], [1.96, 8.548, 24.649], [6.804, 1.893, 22.496], [5.218, 9.921, 14.687], [0.605, 6.822, 24.409], [1.702, 6.711, 22.71], [2.212, 1.638, 21.002], [6.85, 6.245, 20.41], [5.095, 2.462, 17.32], [1.871, 4.927, 24.718], [4.553, 1.237, 19.016], [3.294, 7.785, 17.716], [9.645, 0.894, 15.849], [0.557, 1.504, 17.757], [7.538, 4.275, 21.273], [8.698, 5.139, 22.95], [9.207, 2.454, 17.959], [2.434, 3.621, 19.748], [1.347, 2.379, 16.119], [0.505, 6.526, 20.974], [3.002, 5.072, 23.01], [0.491, 3.284, 24.39], [9.149, 7.763, 17.759], [8.361, 8.439, 23.355], [9.874, 1.319, 24.677], [2.132, 8.635, 19.156], [2.279, 5.199, 20.933], [1.143, 0.029, 19.112], [7.358, 10.233, 23.353], [8.535, 8.717, 12.776], [9.895, 5.11, 24.73], [8.156, 5.734, 16.344], [5.375, 8.287, 22.572], [7.429, 6.844, 22.34], [2.748, 8.186, 20.975], [3.92, 6.663, 24.07], [4.286, 10.42, 23.257], [7.689, 5.001, 18.947], [7.695, 9.846, 20.963], [8.921, 3.328, 19.86], [4.887, 1.19, 21.037], [0.321, 1.512, 12.883], [0.666, 10.169, 24.283], [8.911, 6.935, 20.272], [1.391, 1.133, 10.488], [7.388, 3.138, 15.735], [3.858, 9.789, 19.201], [3.019, 0.053, 13.33], [3.01, 4.444, 18.022], [3.647, 1.641, 15.1], [5.64, 7.973, 16.272], [4.556, 3.36, 19.912], [0.9, 6.762, 18.96], [1.394, 0.732, 14.577], [5.707, 4.45, 18.027], [10.024, 4.163, 14.958], [8.126, 4.598, 14.865], [9.627, 9.518, 16.304], [9.842, 6.03, 17.823], [3.846, 6.58, 15.195], [9.17, 10.225, 18.081], [8.242, 3.081, 10.434], [10.416, 8.868, 13.58], [6.755, 8.082, 19.427], [0.561, 3.084, 19.224], [7.441, 1.422, 17.271], [7.513, 9.879, 16.012]]}, "structure_after_r2SCAN": {"cell_angstrom": [10.5, 10.5, 30.0], "elements": "O O Si Si Si O O O Si O O Si O O Si O Si O Si Si O O O O O Si O Si O O O O Si O Si Si O O Si O O O O Si O O O O O O Si O O Si O O O O O O Si O Si O Si Si O O O Si Si O O O O O O O Hf O O Hf O Hf O Hf Hf O Hf O Hf Hf O O Hf O O O Hf O O O O O O Hf O O Hf O O Hf O O Hf O Hf O Hf O Hf Hf Hf O Hf O Hf O O O Hf O O O O O O O O O Hf O O Hf O O O O O O O O O O Ce Ce O Te Te Te Ce O Te O O O Ce O", "tags": "111000111001100110111010000111100000001000100111101011110011111010111000221111211121221112211211222122211221112111112111122122111212121122111112111111111111111111111111", "positions_angstrom": [[0.894, 9.787, 16.405], [9.42, 0.726, 10.627], [1.126, 7.658, 13.336], [5.177, 0.056, 6.905], [10.236, 8.836, 7.291], [8.065, 0.122, 8.604], [0.8, 5.906, 16.218], [2.272, 9.169, 9.621], [6.775, 1.07, 12.342], [1.141, 4.42, 7.684], [4.697, 5.555, 5.724], [0.784, 5.006, 14.826], [7.709, -0.033, 12.976], [2.021, 5.082, 5.32], [1.091, 3.98, 6.118], [1.494, 7.861, 11.78], [6.322, 8.834, 15.043], [6.965, 6.523, 6.868], [8.995, 9.929, 9.722], [4.698, 4.141, 9.374], [1.484, 6.541, 9.547], [5.476, 10.496, 8.468], [8.125, 6.793, 9.262], [4.266, 1.364, 6.506], [8.49, 2.088, 6.875], [3.159, 6.142, 5.85], [2.283, 10.496, 5.534], [5.227, 0.991, 9.725], [0.718, 6.106, 13.618], [7.598, 2.511, 12.16], [4.978, 4.832, 10.804], [9.384, 10.019, 6.495], [2.674, 8.983, 6.048], [4.204, 9.258, 6.626], [2.622, 1.268, 6.518], [8.585, 3.684, 6.531], [8.774, 4.814, 7.712], [2.877, 6.382, 7.437], [2.376, 0.295, 9.567], [6.706, 0.15, 6.299], [2.934, 7.616, 5.166], [1.292, 8.655, 6.88], [2.225, 4.291, 14.889], [8.154, 0.487, 7.026], [1.854, 2.555, 5.94], [8.292, 8.969, 10.747], [3.121, 4.383, 9.137], [5.416, 1.403, 13.144], [5.236, 2.595, 9.422], [9.471, 7.399, 7.098], [4.313, 0.458, 13.884], [7.084, 4.106, 5.941], [6.328, 6.928, 11.252], [0.124, 1.581, 11.329], [6.376, 0.698, 10.804], [3.792, 7.202, 10.644], [10.009, 3.853, 5.685], [5.543, 4.683, 8.088], [5.919, 10.222, 18.066], [8.833, 6.786, 11.967], [7.803, 6.417, 10.809], [4.432, 6.259, 13.1], [2.282, 7.724, 10.396], [2.164, 1.002, 8.078], [4.84, 6.307, 11.549], [2.068, 5.464, 8.501], [10.064, 3.121, 10.982], [3.779, 0.64, 10.263], [7.789, 4.766, 10.785], [8.352, 6.4, 7.73], [6.032, 5.204, 6.614], [10.206, 9.215, 8.871], [9.437, 2.863, 23.057], [1.931, 9.724, 22.438], [5.195, 6.303, 19.114], [9.551, 1.164, 20.89], [2.698, 1.542, 18.056], [10.029, 4.49, 21.028], [3.374, 8.124, 22.887], [4.54, 4.715, 15.994], [7.168, 1.974, 19.265], [8.829, 8.525, 19.422], [10.016, 8.208, 24.702], [5.822, 3.129, 21.641], [1.962, 1.129, 24.363], [3.143, 1.088, 22.7], [3.158, 2.894, 16.343], [5.169, 5.104, 21.796], [5.204, 8.192, 18.061], [4.191, 2.906, 22.853], [8.748, 0.945, 22.852], [0.703, -0.1, 20.899], [0.248, 8.356, 20.42], [6.872, 4.28, 23.598], [6.029, 9.872, 21.907], [7.217, 7.957, 14.029], [9.828, 6.558, 22.816], [7.274, 7.271, 24.628], [5.999, 6.144, 23.676], [2.279, 8.052, 14.386], [9.942, 9.699, 22.562], [1.566, 3.08, 22.564], [2.043, 8.176, 24.517], [6.904, 1.525, 22.279], [5.089, 9.606, 14.319], [0.688, 6.45, 24.277], [1.785, 6.339, 22.578], [2.281, 1.246, 20.849], [6.988, 6.068, 20.187], [5.085, 2.252, 17.303], [1.954, 4.555, 24.586], [4.494, 0.883, 18.92], [3.322, 7.417, 17.406], [9.554, 0.716, 15.704], [0.507, 1.193, 17.65], [7.606, 4.035, 21.079], [8.781, 4.767, 22.818], [9.22, 2.287, 17.836], [2.393, 3.18, 19.764], [1.299, 2.083, 16.021], [0.608, 6.142, 20.88], [3.085, 4.7, 22.878], [0.574, 2.912, 24.258], [9.936, 7.73, 17.693], [8.444, 8.067, 23.223], [9.958, 0.947, 24.545], [2.122, 8.238, 18.992], [2.34, 4.824, 20.826], [1.074, -0.365, 18.969], [7.441, 9.861, 23.221], [8.533, 8.634, 12.72], [9.978, 4.738, 24.598], [8.519, 6.011, 16.156], [5.458, 7.915, 22.44], [7.529, 6.45, 22.187], [2.813, 7.862, 20.791], [4.004, 6.291, 23.938], [4.369, 10.048, 23.125], [7.34, 4.707, 18.745], [7.709, 8.964, 20.994], [8.956, 2.908, 19.808], [4.894, 0.68, 20.877], [0.262, 1.378, 12.884], [0.75, 9.797, 24.151], [9.033, 6.55, 19.892], [1.379, 1.15, 10.471], [7.376, 3.364, 15.901], [3.769, 9.437, 18.898], [2.97, 0.08, 13.079], [2.956, 4.067, 18.002], [3.655, 1.283, 15.119], [5.564, 7.802, 16.075], [4.538, 2.991, 19.895], [1.129, 6.266, 18.896], [1.354, 0.434, 14.472], [5.316, 4.358, 18.096], [9.948, 4.07, 14.751], [8.109, 4.708, 14.89], [9.437, 9.365, 16.158], [10.064, 5.854, 17.707], [3.639, 6.489, 15.254], [9.032, 10.048, 17.944], [8.236, 3.021, 10.459], [10.394, 8.755, 13.54], [7.098, 7.745, 18.747], [0.546, 2.666, 19.213], [7.349, 1.355, 17.201], [7.266, 9.882, 15.834]]}, "run_times": ["melt and quench of 2 cells with the learned potential PET-MAD, 64 runs (168 atoms): 3,313 to 7,117 s each on 4 vCPUs (AMD EPYC).", "r²SCAN relaxation, 127 runs (168 atoms): 425 to 18,325 s each on 16 vCPUs (AMD EPYC, Intel Xeon).", "HSE06 single point, 4 runs (168 atoms): 764 to 3,109 s each on 16 vCPUs (AMD EPYC, Intel Xeon)."]}